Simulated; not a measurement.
{"property": "migration barrier, by several methods", "host": "HfO2", "host_structure": "polar orthorhombic", "defect": "interstitial In", "charge": 3, "unpaired_electrons": 0, "definition": "The highest point of the lowest path that was found on which the guest can travel without end in at least one direction, counted from the defect's lowest form (a form is a relaxed local minimum), at a fixed charge and spin. As for diffusion in equilibrium, the path needn't pass through that form, though a guest that starts there has to get out of it first. The guest may take a host atom's site while that atom stays beside it (within 3.3 Å for the lowest form, unless the path has a lower one, and about 4.7 Å on the way, or 0.3 Å more in the larger cell). It leaves out the energy to form the defect, and any trapping at others. That path is r²SCAN's, for travel along [0 0 1]. A rough first look in r²SCAN tried the charges +3 and +1. This one was taken as the lowest of those over part of the gap. It needn't be the stable one at a given Fermi level.", "in_every_method": "The structures are r²SCAN's, in fixed supercells on the host's r²SCAN lattice, and the other methods' values are at those. A method shares the doubts of those that it builds on. There is no zero-point, thermal or spin–orbit term, and the two functionals have no added dispersion term. The values are for supercells with no spin polarisation, and a state with opposite moments on two parts of the defect can be lower. A charged cell has a uniform background, and no correction, which would nearly cancel in a barrier.", "check_against_measurements": "The only measured barriers of interstitials in oxides were of H, Li and He in TiO₂, SnO₂ and In₂O₃. The methods agreed far better with each other than with those. The search can miss a lower form or path, which no later method would mend, and a measured barrier can include trapping or be along a harder direction.", "methods": [{"method": "r²SCAN", "program": "dft", "how": "Plane-wave PAW DFT, on the host's r²SCAN lattice, with the supercell fixed and all atoms free. Forms were relaxed from many starts and joined by climbing-image elastic bands, in r²SCAN at 420 eV, in 96 sites with one mean-value k-point. The search then went on from its low forms and hops in 288 sites with the Γ point. In all it took 138 relaxations and 108 bands in r²SCAN. r²SCAN's barrier is from single points on the deciding structures, at 520 eV with one mean-value k-point. Those runs were made earlier, and aren't among the times below.", "known_error": "It missed 5 measured barriers in oxides by 0.42 eV on average (at worst 1.16 too low).", "doubts": ["Some of these results are doubtful; see the notes after them."], "barrier_eV": 2.17, "notes_on_the_results": {"doubts": ["r²SCAN's barrier changed by +0.53 eV from the smaller supercell to the larger, so it may not be converged in the cell's size."]}}, {"method": "HSE06", "program": "dft", "how": "r²SCAN's value, plus the change from r²SCAN to HSE06 in self-consistent single points, in 96 sites at 520 eV with one mean-value k-point.", "known_error": "It missed 5 measured barriers in oxides by 0.44 eV on average (at worst 1.17 too low).", "doubts": ["Some of these results are doubtful; see the notes after them."], "barrier_eV": 2.27, "notes_on_the_results": {"doubts": ["r²SCAN's value in the smaller cell, where this and the later corrections are taken, differs from the larger cell's by 0.53 eV."]}}, {"method": "RPA+ on r²SCAN's orbitals", "program": "dft", "how": "r²SCAN's value, plus the change from r²SCAN to exact exchange with random-phase correlation and a local short-range correction, evaluated once on r²SCAN's orbitals. That is for the whole cell of 96 sites at 500 eV, without the cores' correlation, at the one k-point (½, ½, 0).", "known_error": "It missed 5 measured barriers in oxides by 0.47 eV on average (at worst 1.16 too low). Another k-point moved its change by up to 0.24 eV in a test with a small gap, and by 0.03 or less in four others.", "barrier_eV": 2.23, "each_run_with_its_scf": ["89.7 minutes on 60 vCPUs, with 39 GiB", "57.3 minutes on 60 vCPUs, with 39 GiB"]}, {"method": "RPA+ on HSE06's orbitals", "program": "dft", "how": "HSE06's value, plus the change from HSE06 to exact exchange with random-phase correlation and a local short-range correction, evaluated once on HSE06's orbitals. That is for the whole cell of 96 sites at 500 eV, without the cores' correlation, at the one k-point (½, ½, 0).", "known_error": "It missed 5 measured barriers in oxides by 0.47 eV on average (at worst 1.16 too low). Other k-points moved its change by up to 0.05 eV in five hops in Si and Ge.", "barrier_eV": 2.26, "each_run_with_its_scf": ["38.7 minutes on 60 vCPUs, with 61 GiB", "37.5 minutes on 60 vCPUs, with 61 GiB"]}, {"method": "CCSD(T) embedded in RPA+", "program": "dft", "how": "The value in RPA+ on HSE06's orbitals, plus the change when coupled cluster with singles, doubles and perturbative triples replaces it for 66 electrons on and around 1 In and 7 O, in the same cell and at the same k-point. It keeps about 8 to 11 virtual natural orbitals for each occupied one, with an MP2 correction for more. The rest of the crystal stays in RPA+.", "known_error": "It missed 5 measured barriers in oxides by 0.46 eV on average (at worst 1.13 too low). A larger region or more virtual orbitals moved it by up to 0.03 eV in five simple closed-shell hops.", "barrier_eV": 2.3, "each_run_with_its_scf_and_rpa": ["173.8 minutes on 60 vCPUs, with 67 GiB", "172.5 minutes on 60 vCPUs, with 66 GiB"]}], "warnings_in_those_runs": {"correlation_precision": "With these settings, the correlated method runs partly below double precision."}, "structures": {"about": "r²SCAN's places in the smaller cell, in Å, of the atoms near the change, at the minimum and then at the saddle, where like atoms are paired by nearness. The saddle needn't lie beside the minimum, so the arrows needn't show a single hop, and an atom's periodic image may be nearer to the guest than the place that is shown. A star marks CCSD(T)'s region.", "unit_cell_ang": [[5.246, 0.0, 0.0], [0.0, 5.03, 0.0], [0.0, 0.0, 5.059]], "supercell_ang": [[10.493, 0.0, 0.0], [5.246, 10.061, 0.0], [5.246, 0.0, 10.118]], "atoms": ["In* 0.00 0.00 0.00 → -0.77 0.03 1.20", "O* -1.25 1.42 0.81 → -1.60 1.76 0.67", "O* -0.06 -1.46 1.51 → 0.14 -1.64 1.85", "O* 1.36 -0.97 -1.13 → 1.21 -0.82 -1.08", "O* -2.82 -0.80 1.58 → -2.63 -0.79 1.68", "O* -0.49 1.28 -1.60 → -0.76 1.20 -1.58", "O* 1.41 1.31 0.94 → 1.10 1.08 0.90", "O* -1.37 -1.41 -0.86 → -1.34 -1.35 -0.65", "O -0.58 1.26 3.46 → -0.45 1.10 3.28", "Hf 0.86 0.03 2.68 → 1.38 0.01 2.73", "Hf -2.70 0.23 -0.22 → -2.65 0.35 -0.63", "Hf 0.47 -2.74 -0.32 → 0.47 -2.51 -0.26", "Hf 0.40 2.79 -0.22 → 0.28 2.63 -0.29", "O 2.05 1.52 -1.54 → 1.88 1.68 -1.53", "Hf -1.88 -2.47 2.23 → -1.88 -2.61 2.32", "Hf 0.85 0.27 -2.94 → 0.76 0.31 -2.80", "O 2.50 -0.81 1.61 → 2.70 -0.84 1.54", "Hf 3.10 0.20 -0.25 → 2.90 0.23 -0.31", "Hf -1.92 2.63 2.31 → -1.89 2.82 2.43"]}, "run_times": ["r²SCAN single point, in the DFT code, 2 runs (97 atoms): 14 to 16 s each on 16 vCPUs (AMD EPYC).", "HSE06 single point, in the DFT code, 2 runs (97 atoms): 86 to 87 s each on 16 vCPUs (AMD EPYC).", "RPA+ single point on r²SCAN's orbitals, in the DFT code, 2 runs (97 atoms): 3,437 to 5,383 s each on 60 vCPUs (Intel Xeon).", "RPA+ single point on HSE06's orbitals, in the DFT code, 2 runs (97 atoms): 2,252 to 2,324 s each on 60 vCPUs (AMD EPYC).", "CCSD(T) within RPA+ single point on HSE06's orbitals, in the DFT code, 2 runs (97 atoms): 10,353 to 10,428 s each on 60 vCPUs (Intel Xeon)."]}